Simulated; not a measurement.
{"formula": "Sr2Pd5In4", "space_group": "Fmmm", "property": "Bader charges", "method": {"name": "r²SCAN, with Bader's analysis of the density", "program": "our DFT code", "known_error": "In our tests on over 100 crystals, our DFT code's and VASP's mean charges of an element differed by 0.01 e in the median, and by about 0.3 e at most, in perchlorates, where our DFT code's match a calculation with all the electrons."}, "notes": ["Sites are numbered by element in the order of the structure's list, and are given only where an element's atoms differ by 0.05 e or more.", "A Bader charge is not an oxidation state: in a salt it's usually smaller, and in an alloy it also counts how the atoms share the space.", "Our own script averages the atoms' charges, and gives any maximum of the density on a bond between two like atoms of a non-metal or metalloid to those atoms.", "Electrons between the atoms, as in an electride, count as an atom's unless the density has a maximum there."], "structure": {"cell": {"a": 6, "b": 10.127, "c": 16.483}, "sites": [["Sr", "8i", 0, 0, 0.3722], ["Pd", "4a", 0, 0, 0], ["Pd", "8e", 0.25, 0.25, 0], ["Pd", "8f", 0.25, 0.25, 0.25], ["In", "16m", 0, 0.1612, 0.1283]], "relaxed_in": "r²SCAN", "starting_structure": "a calculated one from the Alexandria database"}, "values": {"mean_charges_e": {"Sr": 1.42, "Pd": -0.75, "In": 0.23}, "charges_of_unlike_sites_e": {"Pd1": -0.7, "Pd2": -0.69, "Pd3": -0.83}, "mean_basin_volumes_Å3": {"Sr": 20.5, "Pd": 24.2, "In": 22.1}}, "ground_state": {"method": "r²SCAN", "program": "our DFT code", "energy_above_hull_meV_per_atom": 62, "magnetic_order": "none"}, "run_times": {"this_property": ["Our DFT code, r²SCAN single point with Bader charges (11 atoms, 375 k-points): 36 s on 4 vCPUs (AMD EPYC)."]}}